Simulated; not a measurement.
{"material": "AgNbO₃/Sr₀.₅Ca₀.₅HfO₃ on CaZrO₃(001)", "family": "junctions of perovskite oxides", "design": {"substrate": "CaZrO3", "face": "001", "first": "AgNbO3", "second": "Sr0.5Ca0.5HfO3"}, "junction": "AgNbO₃/Sr₀.₅Ca₀.₅HfO₃ on CaZrO₃(001)", "structure": "perovskite", "substrate": "CaZrO₃", "face": "(001)", "method": {"program": "dft", "version": "0.2.0 for most permittivities and relaxations of superlattices", "settings": "PAW at 520 eV. Each layer is relaxed in r²SCAN as a strained bulk crystal. Its band edges are those of a dielectric-dependent hybrid, which is PBE0 with its share of exact exchange set once to the inverse of the layer's electronic permittivity in r²SCAN. r²SCAN adds the shifts from a finer k-mesh and from spin–orbit coupling. The potentials at the atoms of an r²SCAN superlattice line up the two layers, whose middles are held while the interfaces relax, and the barriers are the mean of its two interfaces'."}, "check_against_measurements": {"summary": "The barrier for holes was compared with five measured junctions (Schafranek et al., 2011; Treske et al., 2015; Baniecki et al., 2017; Kim et al., 2019; Hoffmann et al., 2026), which are too few for a verdict. Two of the five are photoemission values that their authors think 0.3 and 0.4 eV too small, and two more junctions were left out since laboratories disagree. Its mean error was 0.58 eV in a value, more than the measured values' mean size of 0.34 eV, and 0.43 eV in a change between two junctions, which beats predicting no change (0.73 eV) only through one of the five. Two barriers calculated as 1.1 eV were measured as 0.16 and 0.30 eV, and one calculated as −0.54 eV as 0.15 eV. HSE06, which hadn't been chosen beforehand, did better on the same five, with 0.37 eV in a value and 0.16 eV in a change. The barrier for electrons did worse than predicting no change, with a mean error of 1.2 eV on six junctions, whose values were derived from valence offsets and gaps, or from tunnelling fits that their authors call underestimates (Kim et al., 2017 and 2019; Cho et al., 2021). Alloys and the gaps are unchecked.", "properties": {"barrier for holes": {"bar": "missed, with too few cases, an error in a change of 0.43 eV, against a bar of 0.35 and 0.73 for predicting no change, and an error in a value of 0.58 eV, against a bar of 0.17", "least_change_taken_as_resolved": "0.75 eV"}}, "failed": {"barrier for electrons": "an error in a change of 0.83 eV, against a bar of 0.13 and 0.27 for predicting no change"}}, "warnings": "An alloy is one small ordered cell, the interfaces are undoped, and the atoms don't vibrate. Whether a layer could be grown, or would relax its strain, separate or take another structure, is untested. Each bulk layer keeps a centre of inversion, so a ferroelectric is calculated unpolarised. The superlattice's free planes can polarise. In five junctions with a titanate, barring their moves in the plane changed the r²SCAN line-up by up to 0.05 eV. Relaxed in the DFT code's r²SCAN, eleven alloys' lattice constants lay from 0.1% below to 0.8% above the interpolated ones, so an alloy's strains can be out by that much. Two B cations in equal amounts are in rock-salt order, whose gap may be far from a random alloy's. The layers share an AO plane at one interface and a BO₂ plane at the other, and the barriers are the mean of the two. Those planes leave no charge even where the cations' valences differ, so any electron gas is left out.", "definitions": "The barrier for electrons is the second layer's conduction edge less the first's, and that for holes is the first's valence edge less the second's. Of the four methods, the last is the result, and the only one that the check against measurements speaks of. The substrate only sets the lattice in the plane. Strain is positive under tension, against a lattice that in an alloy is interpolated linearly between calculated ones.", "barriers_from_the_first_layer_into_the_second_eV": {"r²SCAN": {"electrons": 2.602, "holes": 0.633}, "HSE06": {"electrons": 2.745, "holes": 0.615}, "dielectric-dependent hybrid": {"electrons": 3.009, "holes": 1.215}, "that hybrid with spin–orbit coupling": {"electrons": 2.977, "holes": 1.268}}, "calculated_alignment": "straddling (type I)", "layers": [{"material": "AgNbO₃", "is_an_ordered_model_of_an_alloy": false, "strains_along_the_cell_vectors_in_the_plane_percent": [2.09, 2.09], "principal_strains_in_the_plane_percent": [2.09, 2.09], "strain_along_the_growth_percent": -1.19, "mean_bonds_A": {"Nb–O": 2.007}, "mean_B_O_B_angles_degrees": {"in the plane": 165.2, "across the plane": 157.6}, "electronic_permittivity_r2scan": 7.08, "share_of_exact_exchange": 0.141, "orbitals_of_the_edges_r2scan": {"valence": {"O 2p": 0.61, "Ag 4d": 0.39}, "conduction": {"Nb 4d": 0.999}}, "gap_eV": {"r²SCAN": 1.515, "HSE06": 2.478, "dielectric-dependent hybrid": 2.317, "that hybrid with spin–orbit coupling": 2.23}, "structure_before_relaxing_A": {"symbols": ["O", "O", "O", "O", "O", "O", "O", "O", "O", "O", "O", "O", "Nb", "Nb", "Nb", "Nb", "Ag", "Ag", "Ag", "Ag"], "cell": [[5.671, 0.0, 0.0], [0.0, 5.671, 0.0], [0.0, 0.0, 7.759185]], "positions": [[1.275975, 1.559525, -0.193979], [4.111475, 1.275975, 0.193979], [1.559525, 4.395025, -0.193979], [4.395025, 4.111475, 0.193979], [0.283552, 0.0, 1.939796], [2.551948, 2.8355, 1.939796], [1.275975, 1.559525, 4.073571], [4.111475, 1.275975, 3.685614], [1.559525, 4.395025, 4.073571], [4.395025, 4.111475, 3.685614], [-0.283552, 0.0, 5.819389], [3.119052, 2.8355, 5.819389], [0.0, 0.0, 0.0], [2.8355, 2.8355, 0.0], [0.0, 0.0, 3.879593], [2.8355, 2.8355, 3.879593], [2.8355, 0.0, 1.939796], [0.0, 2.8355, 1.939796], [2.8355, 0.0, 5.819389], [0.0, 2.8355, 5.819389]]}, "structure_after_relaxing_A": {"symbols": ["O", "O", "O", "O", "O", "O", "O", "O", "O", "O", "O", "O", "Nb", "Nb", "Nb", "Nb", "Ag", "Ag", "Ag", "Ag"], "cell": [[5.671, 0.0, 0.0], [0.0, 5.671, 0.0], [0.0, 0.0, 7.762278]], "positions": [[1.417589, 1.417823, 7.501695], [4.253089, 1.417677, 0.260583], [1.417911, 4.253323, 7.501695], [4.253411, 4.253177, 0.260583], [0.384737, 0.000345, 1.940569], [2.450763, 2.835845, 1.940569], [1.417589, 1.417823, 4.141721], [4.253089, 1.417677, 3.620556], [1.417911, 4.253323, 4.141721], [4.253411, 4.253177, 3.620556], [5.286263, -0.000345, 5.821708], [3.220237, 2.835155, 5.821708], [0.0, 0.0, 0.0], [2.8355, 2.8355, 0.0], [0.0, 0.0, 3.881139], [2.8355, 2.8355, 3.881139], [2.858841, 0.000952, 1.940569], [-0.023341, 2.836452, 1.940569], [2.812159, -0.000952, 5.821708], [0.023341, 2.834548, 5.821708]]}}, {"material": "Sr₀.₅Ca₀.₅HfO₃", "is_an_ordered_model_of_an_alloy": true, "strains_along_the_cell_vectors_in_the_plane_percent": [-0.68, -0.68], "principal_strains_in_the_plane_percent": [-0.68, -0.68], "strain_along_the_growth_percent": 0.67, "mean_bonds_A": {"Hf–O": 2.078}, "mean_B_O_B_angles_degrees": {"in the plane": 150.9, "across the plane": 152.9}, "electronic_permittivity_r2scan": 4.09, "share_of_exact_exchange": 0.245, "orbitals_of_the_edges_r2scan": {"valence": {"O 2p": 0.98, "Hf 5p": 0.007, "Hf 4f": 0.009}, "conduction": {"O 2p": 0.032, "Hf 5d": 0.967}}, "gap_eV": {"r²SCAN": 4.749, "HSE06": 5.839, "dielectric-dependent hybrid": 6.54, "that hybrid with spin–orbit coupling": 6.475}, "structure_before_relaxing_A": {"symbols": ["O", "O", "O", "O", "O", "O", "O", "O", "O", "O", "O", "O", "Hf", "Hf", "Hf", "Hf", "Sr", "Ca", "Sr", "Ca"], "cell": [[5.671, 0.0, 0.0], [0.0, 5.671, 0.0], [0.0, 0.0, 8.109278]], "positions": [[1.275975, 1.559525, -0.202711], [4.111475, 1.275975, 0.202711], [1.559525, 4.395025, -0.202711], [4.395025, 4.111475, 0.202711], [0.28358, 0.0, 2.027319], [2.55192, 2.8355, 2.027319], [1.275975, 1.559525, 4.25735], [4.111475, 1.275975, 3.851928], [1.559525, 4.395025, 4.25735], [4.395025, 4.111475, 3.851928], [-0.28358, 0.0, 6.081958], [3.11908, 2.8355, 6.081958], [0.0, 0.0, 0.0], [2.8355, 2.8355, 0.0], [0.0, 0.0, 4.054639], [2.8355, 2.8355, 4.054639], [2.8355, 0.0, 2.027319], [0.0, 2.8355, 2.027319], [2.8355, 0.0, 6.081958], [0.0, 2.8355, 6.081958]]}, "structure_after_relaxing_A": {"symbols": ["O", "O", "O", "O", "O", "O", "O", "O", "O", "O", "O", "O", "Hf", "Hf", "Hf", "Hf", "Sr", "Ca", "Sr", "Ca"], "cell": [[5.671, 0.0, 0.0], [0.0, 5.671, 0.0], [0.0, 0.0, 8.129741]], "positions": [[1.137407, 1.698587, 7.705191], [3.981185, 1.146979, 0.251207], [1.689815, 4.524021, 7.878534], [4.533593, 3.972413, 0.42455], [0.397092, 0.26212, 2.032435], [2.330661, 2.851501, 2.032435], [1.137407, 1.698587, 4.489421], [3.981185, 1.146979, 3.813664], [1.689815, 4.524021, 4.316077], [4.533593, 3.972413, 3.640321], [5.273908, -0.26212, 6.097306], [3.340339, 2.819499, 6.097306], [0.0, -0.0, -0.0], [2.8355, 2.8355, -0.0], [0.0, -0.0, 4.064871], [2.8355, 2.8355, 4.064871], [2.869976, -0.18668, 2.032435], [-0.016617, 2.638669, 2.032435], [2.801024, 0.18668, 6.097306], [0.016617, 3.032331, 6.097306]]}}], "superlattice": {"thicknesses_A": {"AgNbO₃": 21.3, "Sr₀.₅Ca₀.₅HfO₃": 26.4}, "atoms_held": [1, 3, 6, 8, 11, 14, 17, 20, 23, 26, 29, 31, 34, 36, 39, 42, 45, 48, 51, 53, 56, 59, 63, 66, 70, 73, 76, 79, 82, 85, 89, 92, 95, 98, 102, 105, 108, 111, 115, 118], "structure_before_relaxing_A": {"symbols": ["O", "O", "O", "O", "O", "O", "O", "O", "O", "O", "O", "O", "O", "O", "O", "O", "O", "O", "O", "O", "O", "O", "O", "O", "O", "O", "O", "O", "O", "O", "O", "O", "O", "Nb", "Nb", "Nb", "Nb", "Nb", "Nb", "Nb", "Nb", "Nb", "Nb", "Nb", "Ag", "Ag", "Ag", "Ag", "Ag", "Ag", "Ag", "Ag", "Ag", "Ag", "Ag", "O", "O", "O", "O", "O", "O", "O", "O", "O", "O", "O", "O", "O", "O", "O", "O", "O", "O", "O", "O", "O", "O", "O", "O", "O", "O", "O", "O", "O", "O", "O", "O", "O", "O", "O", "O", "O", "O", "O", "Hf", "Hf", "Hf", "Hf", "Hf", "Hf", "Hf", "Hf", "Hf", "Hf", "Hf", "Hf", "Hf", "Sr", "Sr", "Sr", "Ca", "Ca", "Ca", "Sr", "Sr", "Sr", "Sr", "Ca", "Ca", "Ca"], "cell": [[5.671, 0.0, 0.0], [0.0, 5.671, 0.0], [0.0, 0.0, 47.767923]], "positions": [[1.417589, 1.417823, 47.50734], [1.417589, 1.417823, 7.501695], [1.417589, 1.417823, 15.263973], [4.253089, 1.417677, 8.022861], [4.253089, 1.417677, 15.785139], [1.417911, 4.253323, 47.50734], [1.417911, 4.253323, 7.501695], [1.417911, 4.253323, 15.263973], [4.253411, 4.253177, 8.022861], [4.253411, 4.253177, 15.785139], [0.384737, 0.000345, 1.940569], [0.384737, 0.000345, 9.702847], [0.384737, 0.000345, 17.465125], [2.450763, 2.835845, 1.940569], [2.450763, 2.835845, 9.702847], [2.450763, 2.835845, 17.465125], [1.417589, 1.417823, 4.141721], [1.417589, 1.417823, 11.903999], [1.417589, 1.417823, 19.666277], [4.253089, 1.417677, 3.620556], [4.253089, 1.417677, 11.382834], [4.253089, 1.417677, 19.145112], [1.417911, 4.253323, 4.141721], [1.417911, 4.253323, 11.903999], [1.417911, 4.253323, 19.666277], [4.253411, 4.253177, 3.620556], [4.253411, 4.253177, 11.382834], [4.253411, 4.253177, 19.145112], [5.286263, 5.670655, 5.821708], [5.286263, 5.670655, 13.583986], [3.220237, 2.835155, 5.821708], [3.220237, 2.835155, 13.583986], [3.220237, 2.835155, 21.346264], [0.0, 0.0, 0.0], [0.0, 0.0, 7.762278], [0.0, 0.0, 15.524556], [2.8355, 2.8355, 7.762278], [2.8355, 2.8355, 15.524556], [0.0, 0.0, 3.881139], [0.0, 0.0, 11.643417], [0.0, 0.0, 19.405695], [2.8355, 2.8355, 3.881139], [2.8355, 2.8355, 11.643417], [2.8355, 2.8355, 19.405695], [2.858841, 0.000952, 1.940569], [2.858841, 0.000952, 9.702847], [2.858841, 0.000952, 17.465125], [5.647659, 2.836452, 1.940569], [5.647659, 2.836452, 9.702847], [5.647659, 2.836452, 17.465125], [2.812159, 5.670048, 5.821708], [2.812159, 5.670048, 13.583986], [0.023341, 2.834548, 5.821708], [0.023341, 2.834548, 13.583986], [0.023341, 2.834548, 21.346264], [1.137407, 1.698587, 22.95415], [1.137407, 1.698587, 31.083891], [1.137407, 1.698587, 39.213632], [3.981185, 1.146979, 23.629907], [3.981185, 1.146979, 31.759648], [3.981185, 1.146979, 39.889389], [3.981185, 1.146979, 0.251207], [1.689815, 4.524021, 23.127493], [1.689815, 4.524021, 31.257234], [1.689815, 4.524021, 39.386975], [4.533593, 3.972413, 23.80325], [4.533593, 3.972413, 31.932991], [4.533593, 3.972413, 40.062732], [4.533593, 3.972413, 0.42455], [0.397092, 0.26212, 25.411135], [0.397092, 0.26212, 33.540876], [0.397092, 0.26212, 41.670617], [2.330661, 2.851501, 25.411135], [2.330661, 2.851501, 33.540876], [2.330661, 2.851501, 41.670617], [1.137407, 1.698587, 27.868121], [1.137407, 1.698587, 35.997862], [1.137407, 1.698587, 44.127603], [3.981185, 1.146979, 27.192364], [3.981185, 1.146979, 35.322105], [3.981185, 1.146979, 43.451846], [1.689815, 4.524021, 27.694777], [1.689815, 4.524021, 35.824518], [1.689815, 4.524021, 43.954259], [4.533593, 3.972413, 27.019021], [4.533593, 3.972413, 35.148762], [4.533593, 3.972413, 43.278503], [5.273908, 5.40888, 21.346265], [5.273908, 5.40888, 29.476006], [5.273908, 5.40888, 37.605747], [5.273908, 5.40888, 45.735488], [3.340339, 2.819499, 29.476006], [3.340339, 2.819499, 37.605747], [3.340339, 2.819499, 45.735488], [0.0, 0.0, 23.3787], [0.0, 0.0, 31.508441], [0.0, 0.0, 39.638182], [2.8355, 2.8355, 23.3787], [2.8355, 2.8355, 31.508441], [2.8355, 2.8355, 39.638182], [2.8355, 2.8355, -0.0], [0.0, 0.0, 27.443571], [0.0, 0.0, 35.573312], [0.0, 0.0, 43.703053], [2.8355, 2.8355, 27.443571], [2.8355, 2.8355, 35.573312], [2.8355, 2.8355, 43.703053], [2.869976, 5.48432, 25.411135], [2.869976, 5.48432, 33.540876], [2.869976, 5.48432, 41.670617], [5.654383, 2.638669, 25.411135], [5.654383, 2.638669, 33.540876], [5.654383, 2.638669, 41.670617], [2.801024, 0.18668, 21.346265], [2.801024, 0.18668, 29.476006], [2.801024, 0.18668, 37.605747], [2.801024, 0.18668, 45.735488], [0.016617, 3.032331, 29.476006], [0.016617, 3.032331, 37.605747], [0.016617, 3.032331, 45.735488]]}, "structure_after_relaxing_A": {"symbols": ["O", "O", "O", "O", "O", "O", "O", "O", "O", "O", "O", "O", "O", "O", "O", "O", "O", "O", "O", "O", "O", "O", "O", "O", "O", "O", "O", "O", "O", "O", "O", "O", "O", "Nb", "Nb", "Nb", "Nb", "Nb", "Nb", "Nb", "Nb", "Nb", "Nb", "Nb", "Ag", "Ag", "Ag", "Ag", "Ag", "Ag", "Ag", "Ag", "Ag", "Ag", "Ag", "O", "O", "O", "O", "O", "O", "O", "O", "O", "O", "O", "O", "O", "O", "O", "O", "O", "O", "O", "O", "O", "O", "O", "O", "O", "O", "O", "O", "O", "O", "O", "O", "O", "O", "O", "O", "O", "O", "O", "Hf", "Hf", "Hf", "Hf", "Hf", "Hf", "Hf", "Hf", "Hf", "Hf", "Hf", "Hf", "Hf", "Sr", "Sr", "Sr", "Ca", "Ca", "Ca", "Sr", "Sr", "Sr", "Sr", "Ca", "Ca", "Ca"], "cell": [[5.671, 0.0, 0.0], [0.0, 5.671, 0.0], [0.0, 0.0, 47.767923]], "positions": [[1.201988, 1.476666, 47.313397], [1.417589, 1.417823, 7.501695], [1.556638, 1.263317, 15.229768], [4.253089, 1.417677, 8.022861], [4.442109, 1.5885, 15.769608], [1.52936, 4.332454, 47.357916], [1.417911, 4.253323, 7.501695], [1.273565, 4.098288, 15.269602], [4.253411, 4.253177, 8.022861], [4.064099, 4.415952, 15.787968], [0.400246, -0.004988, 1.916272], [0.384737, 0.000345, 9.702847], [0.351926, -0.051673, 17.447416], [2.447745, 2.776021, 1.997822], [2.450763, 2.835845, 9.702847], [2.475844, 2.681394, 17.43568], [1.550954, 1.255127, 4.177423], [1.417589, 1.417823, 11.903999], [1.268873, 1.494759, 19.697038], [4.408771, 1.572772, 3.632946], [4.253089, 1.417677, 11.382834], [4.087264, 1.183704, 19.233213], [1.25322, 4.102165, 4.160677], [1.417911, 4.253323, 11.903999], [1.617938, 4.385888, 19.587367], [4.096859, 4.423014, 3.597581], [4.253411, 4.253177, 11.382834], [4.375257, 4.073863, 19.070422], [5.291304, 5.680779, 5.818337], [5.286263, 5.670655, 13.583986], [3.226938, 2.869605, 5.830182], [3.220237, 2.835155, 13.583986], [3.202604, 2.822545, 21.28441], [0.001697, -0.011469, -0.005926], [0.0, 0.0, 7.762278], [0.023144, 0.222466, 15.512646], [2.8355, 2.8355, 7.762278], [2.815034, 3.051371, 15.514397], [-0.22926, 0.026732, 3.851514], [0.0, 0.0, 11.643417], [-0.011083, 0.148576, 19.394524], [2.584896, 2.797238, 3.927055], [2.8355, 2.8355, 11.643417], [2.871728, 3.005127, 19.36886], [2.780291, -0.060272, 1.913458], [2.858841, 0.000952, 9.702847], [2.824929, 0.112322, 17.405234], [5.626111, 2.843936, 1.953518], [5.647659, 2.836452, 9.702847], [5.700958, 2.936905, 17.432863], [2.778547, 5.618938, 5.847258], [2.812159, 5.670048, 13.583986], [-0.04943, 2.842501, 5.881575], [0.023341, 2.834548, 13.583986], [0.003613, 2.923141, 21.487842], [1.198749, 1.638421, 23.029214], [1.137407, 1.698587, 31.083891], [1.137208, 1.690871, 39.214533], [4.019982, 1.153107, 23.575814], [3.981185, 1.146979, 31.759648], [3.980364, 1.137417, 39.890159], [4.05819, 1.050587, 0.12606], [1.767785, 4.568846, 23.216376], [1.689815, 4.524021, 31.257234], [1.689125, 4.516154, 39.38849], [4.512293, 3.99625, 23.866166], [4.533593, 3.972413, 31.932991], [4.533926, 3.964225, 40.069212], [4.535004, 3.967875, 0.165663], [0.380233, 0.248957, 25.41092], [0.397092, 0.26212, 33.540876], [0.39558, 0.248665, 41.676011], [2.350465, 2.81, 25.412896], [2.330661, 2.851501, 33.540876], [2.331738, 2.834691, 41.670952], [1.147684, 1.68915, 27.868109], [1.137407, 1.698587, 35.997862], [1.12097, 1.68655, 44.127692], [3.992363, 1.140833, 27.208404], [3.981185, 1.146979, 35.322105], [3.971453, 1.115479, 43.44659], [1.703263, 4.520204, 27.684716], [1.689815, 4.524021, 35.824518], [1.684196, 4.499693, 43.94895], [4.549599, 3.956738, 27.030833], [4.533593, 3.972413, 35.148762], [4.526789, 3.955846, 43.309051], [5.355486, 5.41986, 21.283949], [5.280387, 5.402109, 29.477927], [5.273908, 5.40888, 37.605747], [5.302569, 5.43407, 45.758959], [3.341343, 2.817944, 29.479516], [3.340339, 2.819499, 37.605747], [3.324501, 2.747946, 45.731007], [0.025531, -0.049552, 23.391313], [0.0, 0.0, 31.508441], [-0.000683, -0.006781, 39.637272], [2.837307, 2.831062, 23.398148], [2.8355, 2.8355, 31.508441], [2.835522, 2.826221, 39.637842], [2.851564, 2.827728, -0.007066], [0.005991, -0.010398, 27.446569], [0.0, 0.0, 35.573312], [0.004475, -0.013152, 43.700688], [2.846, 2.831345, 27.44718], [2.8355, 2.8355, 35.573312], [2.827481, 2.801937, 43.705137], [2.883304, 5.503241, 25.40265], [2.869976, 5.48432, 33.540876], [2.870105, 5.461523, 41.66981], [5.665373, 2.617403, 25.405003], [5.654383, 2.638669, 33.540876], [5.652768, 2.629663, 41.684098], [2.817316, 0.187349, 21.378519], [2.804293, 0.183278, 29.474272], [2.801024, 0.18668, 37.605747], [2.814501, 0.123029, 45.7351], [0.016655, 3.024392, 29.469991], [0.016617, 3.032331, 37.605747], [0.01505, 3.026891, 45.786159]]}}, "run_times": ["r²SCAN relaxation of a strained layer in the DFT code, 4 runs (20 atoms): 34 to 43 s each on 16 vCPUs (AMD EPYC).", "r²SCAN bands and permittivity of a strained layer in the DFT code, 2 runs (20 atoms): 88 to 107 s each on 16 vCPUs (AMD EPYC).", "r²SCAN, HSE06, dielectric-dependent hybrid and spin–orbit levels of a strained layer in the DFT code, 2 runs (20 atoms): 212 to 645 s each on 16 vCPUs (Intel Xeon).", "r²SCAN relaxation of the superlattice (120 atoms): 297 s on 16 vCPUs (AMD EPYC)."]}